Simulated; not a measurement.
{"formula": "Cd3(AsO4)2", "space_group": "P2_1/c", "property": "point defect", "of": {"defect": "interstitial O"}, "method": {"name": "r²SCAN supercell at one k-point, searched from several starting structures in PBEsol, relaxed in VASP, given its energies by single points in our DFT code, corrected for its size, and set against HSE06's band edges", "program": "VASP 6.6.1 for the supercells' structures, with our DFT code for their energies, our DFT code for the band edges and the permittivity, and pydefect 0.10.1 for the correction", "known_error": "This sort of defect wasn't checked systematically, but donors' levels deeper than 0.1 eV were 0.4 eV from measured ones on average, and anion vacancies' 0.6 eV, and localised holes were up to 0.8 eV too deep; formation energies were 0.5 eV off for Schottky and Frenkel pairs, nearly all in halides, and a like calculation of neutral oxygen vacancies was 0.8 eV off. All those tests but the oxygen vacancies' had VASP's energies for the supercells, and not our DFT code's. The cells weren't relaxed again in our DFT code, which would usually change the energies only slightly. A capture's relaxation and emission peak are more sensitive to that."}, "notes": ["Charges from +2 to −2 were calculated, in a supercell of 104 atoms whose images lie 10.6 Å apart. There, at one mean-value k-point, away from Γ, VASP relaxed 16 defect structures with PBEsol, and then, with r²SCAN, the best at each charge that the defect held. A relaxation stops, often at its first step in the second functional, once it is predicted to gain under 4 meV more in the first or 8 meV in the second, and that gain is counted. One that runs out of steps may have up to 50 meV left. The size correction (after Kumagai and Oba) uses a static permittivity of 10.3 to 11.6 by axis.", "O₂ is taken as no richer than at 1000 K and 1 bar, and all else is at 0 K.", "The remaining notes are on the crystal's structure and ground state.", "The gap of an oxide of Zn, Cd, In or tetravalent Sn in r²SCAN is often half the real one."], "values": {"host_band_gap_eV": 3.5, "stable_charges": [2, 1, 0, -1, -2], "transition_levels": [{"charges": "+2/+1", "above_valence_band_eV": 0.44, "below_conduction_band_eV": 3.06}, {"charges": "+1/0", "above_valence_band_eV": 1.14, "below_conduction_band_eV": 2.37}, {"charges": "0/-1", "above_valence_band_eV": 2.3, "below_conduction_band_eV": 1.2}, {"charges": "-1/-2", "above_valence_band_eV": 2.38, "below_conduction_band_eV": 1.12, "kind": "hole localised at the defect"}], "formation_energy_with_fermi_level_at_valence_band_top_eV": {"+2": 1.01, "+1": 1.46, "0": 2.6, "-1": 4.9, "-2": 7.28}, "formation_energy_with_fermi_level_in_mid_gap_eV": 2.6, "growth_for_these_energies": {"favours_the_defect": "most", "chemical_potentials_from_elements_at_0_K_eV": {"O": -1.1}, "in_equilibrium_with": ["O₂ gas at 1000 K and 1 bar"]}, "opposite_growth": {"chemical_potentials_from_elements_at_0_K_eV": {"O": -1.85}, "in_equilibrium_with": ["solid Cd₃As₂O₆ (structure by analogy)"], "adds_to_formation_energy_eV": 0.75}, "unpaired_electrons": {"+2": 0, "+1": 1, "0": 0, "-1": 1, "-2": 0}, "capture_of_a_carrier": {"charge_before": 1, "captures": "electron", "zero_phonon_line_eV": 2.37, "relaxation_energy_eV": null, "mean_phonon_energy_meV": null, "huang_rhys_factor": null, "classical_barrier_to_nonradiative_capture_eV": null, "emission_peak_if_radiative_eV": null, "emission_width_at_300_K_eV": null}}, "structure": {"cell": {"a": 9.283, "b": 12.048, "c": 6.634, "beta": 98.36}, "sites": [["Cd", "4e", 0.0513, 0.1165, 0.1557], ["Cd", "4e", 0.2817, 0.0809, 0.666], ["Cd", "4e", 0.356, 0.692, 0.6305], ["As", "4e", 0.082, 0.6366, 0.8922], ["As", "4e", 0.3931, 0.0877, 0.187], ["O", "4e", 0.0764, 0.2043, 0.5972], ["O", "4e", 0.0787, 0.5669, 0.6697], ["O", "4e", 0.1204, 0.5624, 0.1089], ["O", "4e", 0.2115, 0.7345, 0.8759], ["O", "4e", 0.2644, 0.0761, 0.9812], ["O", "4e", 0.2921, 0.1341, 0.3617], ["O", "4e", 0.47, 0.5383, 0.7518], ["O", "4e", 0.477, 0.6813, 0.3457]], "relaxed_in": "r²SCAN", "starting_structure": "a measured one from the Crystallography Open Database"}, "ground_state": {"method": "r²SCAN", "program": "our DFT code", "energy_above_hull_meV_per_atom": 0, "magnetic_order": "none"}, "notes_on_the_results": {"notes": ["Aligned by the mean electrostatic potential, HSE06's valence-band top lies 0.76 eV below r²SCAN's, and its conduction-band bottom 0.39 eV above r²SCAN's, whose gap is 2.36 eV with the supercell's settings. Unless it is said below, a deep level stays put while those edges move, so its depth changes by that edge's shift.", "The formation energies and levels are from single points in our DFT code with r²SCAN, at the same k-point, on the structures that VASP relaxed: the perfect cell's and the defect's at charges of +2, +1, 0, −1 and −2, and also as the trapped hole distorts it. The elements' energies are our DFT code's too, as the chemical potentials are. The structures, the spins, the orbitals that decide which states count and the relaxation that follows a capture are VASP's. So are r²SCAN's own gap and band edges above, and the energy by which the perfect crystal traps a carrier, which therefore compares only roughly with the energies here.", "At the level (−1/−2) the hole is localised on and around one O (one with 1 As and 2 Cd neighbours). Its energy is taken from the orbital that it empties, in the distorted cell with that orbital filled, since r²SCAN would spread it out, and moves with the valence-band top from r²SCAN to HSE06. In our tests holes that spread this far over their neighbours came out 0.2 to 0.3 eV too deep in a cell of the usual size.", "At a charge of −2, it has 1 As at 1.86 Å and 3 Cd at 2.23 to 2.39 Å, and one O atom has moved 0.8 Å away from it. At a charge of 0, it has 1 O at 1.50 Å. At a charge of +1, with one unpaired electron and 86% of the atoms' spin on two O, it has 1 O at 1.36 Å. At a charge of +2, it has 2 O at 1.43 to 1.54 Å, and one Cd atom has moved 1.1 Å away from it. At a charge of −1 the defect has the localised hole. 31% of its orbital is on one O, with 55% in all on three more O nearby. The first O's bond to As, of 1.77 Å, hardly changes, and its 2 bonds to Cd, of 2.21 to 2.25 Å, lengthen by between 0.02 and 0.09 Å.", "From its element at 0 K, whatever else that would form, it costs 1.10 eV less.", "At a charge of +1 the defect can capture an electron from the conduction-band bottom, which frees 2.37 eV. The energy that the atoms then give to phonons is too sensitive to the small forces that were left on the initial structure, so it isn't given, and nor is what follows from it. Any error in HSE06's gap passes into these energies.", "By this method a hole also traps itself in the perfect crystal, by 0.92 eV, so no more than the rest of its depth binds it to the defect.", "The level (+2/+1) lies inside r²SCAN's own valence band, and would leave the gap if it moved with that edge to HSE06's. By this method, the last hole at a charge of +2 and +1 is bound hardly more deeply, if at all, than one that traps itself in the perfect crystal, which gains 0.92 eV with its self-interaction avoided. So it may belong or pass to the host, and those charges may not be stable. The charge −1 is stable by only 0.04 eV, which is within this method's error, so it may not be stable at all. Each charge's spin was chosen at a k-point that splits degenerate levels, and in PBEsol unless another came close there, so a higher one may be the true one. Only its likeliest places were calculated, so a lower one may have been missed. Only the nearest neighbours are listed, so longer bonds may be left out. HSE06 often makes so wide a gap too narrow, by a few tenths of an eV or, in the widest, by over 2 eV, so levels may lie further from one edge or both than is given, and one just inside the true gap may be missed. The edges' error also passes into the formation energies of charged states, and of those with a shallow or localised carrier."]}, "run_times": {"this_property": ["Our DFT code, r²SCAN single point (52 atoms, 12 k-points): 28 s on 4 vCPUs (AMD EPYC).", "Our DFT code, HSE06 single point with band energies (52 atoms, 12 k-points, bands at 1 k-point): 5.1 min on 32 vCPUs (AMD EPYC).", "Our DFT code, r²SCAN single point with band energies (52 atoms, 45 k-points, bands at 4 k-points): 31 s on 16 vCPUs (AMD EPYC).", "Our DFT code, r²SCAN DFPT Γ-point phonons, permittivity and Born charges with their ground state (52 atoms, 24 k-points, further k-points of its own for the field's response): 10 min on 16 vCPUs (AMD EPYC).", "pydefect, finite-size charge corrections, 24 runs: 2 to 6 s each on 4 vCPUs, summing to 74 s.", "Our DFT code, r²SCAN single point, 7 runs (1 k-point): from 31 s (104 atoms) to 3.8 min (105 atoms, spin-polarised, charged cell) on 4 vCPUs (Intel Xeon), summing to 14 min.", "Our DFT code, r²SCAN single point with band energies (52 atoms, 45 k-points, bands at 12 k-points): 2.9 min on 4 vCPUs (Intel Xeon).", "Its runs, timed or not, include those on the perfect crystal, and any on an element, but not those behind its hull of competing phases."]}}